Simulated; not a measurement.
{"material": "P-3m1 Sb₂Te(0001) on P6₃/mmc Co(0001)", "family": "joints between two conductors", "design": {"substrate": "Co", "film": "Sb2Te", "fit": 1}, "method": "One abrupt interface between two stoichiometric slabs in vacuum, at 0 K, with the film strained to the substrate. Indices are on the axes of each space group's standard setting. Each crystal was relaxed beforehand in r²SCAN+rVV10 in VASP. The learned potential PET-MAD ranked its faces and endings, and with D3 chose the arrangement, and but for magnetic metals and some other magnets set the film's thinning and inner displacements and each slab's far face, which DFT holds as they are. r²SCAN+rVV10 in our DFT code (PAW, 480 eV, dipole correction) relaxed up to 6 Å on each side of the interface, and the same atoms of each slab alone, for up to three pairs of endings. The values are those of the pair with the highest work of separation less the cost of its two cuts, which is the potential's less what the bare slabs gain in DFT.", "check_against_measurements": {"summary": "The works were compared with published values for 30 pairs. The 6 pairs of solid elements, whose values rest on estimated surface energies, were 0.27 J/m² off (root mean square), but the 24 of a metal on a carbide, nitride or boride, mostly measured as liquid drops and then raised by 28% (the median by which the solid metals' calculated surface energies exceed their liquids' measured surface tensions), were 1.3 J/m² too high on average, and their differences hardly beat predicting none (1.15 against 1.26 J/m²). The work functions of 41 faces, nearly all of elements, were 0.31 eV off, and 0.11 eV too low on average. Works between other compounds, and the distance, are unchecked. About a fifth of the library was added after this comparison: most of its magnets, ordered alloys and semimetals, every crystal of over 24 atoms, and those with Pr, Nd or a noble gas.", "properties": {"work of separation": {"bar": "missed, with an error in a change of 1.18 J/m², against a bar of 0.45 and 1.44 for predicting no change", "least_change_taken_as_resolved": "1.45 J/m²"}, "contact potential": {"bar": "missed, with an error in a change of 0.41 eV, against a bar of 0.30 and 0.82 for predicting no change", "least_change_taken_as_resolved": "0.45 eV"}}}, "warnings": ["Nothing tests how far the two crystals would react in time, or whether this interface could be grown. Other faces, endings or oxygen contents can give very different values."], "caution": "Some of these results are doubtful; see the notes after them.", "substrate": {"formula": "Co", "space_group": "P6_3/mmc", "lattice_lengths_A": [2.466, 2.466, 4.003], "face": "(0001)", "cells_in_the_ending": 1, "outer_planes_before_relaxing": "Co, Co at 2.0 Å", "bare_work_function_eV": 5.08}, "film": {"formula": "Sb2Te", "space_group": "P-3m1", "lattice_lengths_A": [4.316, 4.316, 17.768], "face": "(0001)", "cells_in_the_ending": 1, "outer_planes_before_relaxing": "Sb, Sb at 1.5 Å", "on_the_relaxed_bare_face": "each element's outermost atom lies at a depth of 0.0 Å for Sb and 8.1 Å for Te", "note": "The lattice lengths are the unstrained crystal's, and the bare levels the strained film's.", "bare_work_function_eV": 4.22}, "fit": "1 cell of Sb₂Te(0001) on 3 of Co(0001), with [2-1-10] along [1-100], in 15.8 Å² and 27 atoms; the film is strained by −1.0% and −1.0% in the plane and +1.8% along its normal", "values": {"work_of_separation_J_per_m2": 1.55, "shortest_distance_across_A": 2.63, "contact_potential_eV": -0.87}, "standard_errors": {"contact_potential_eV": 0.07}, "definitions": {"work_of_separation_J_per_m2": "The energy to part the interface into two relaxed slabs, with the film still strained.", "shortest_distance_across_A": "The shortest distance between an atom of the substrate and one of the film.", "contact_potential_eV": "The film's work function less the substrate's, on the bare faces that join.", "standard_errors": "Rough allowances for tied endings, a field in a slab, charge in r²SCAN's bands or a semimetal's gap on the k-mesh. They aren't statistical, and leave out the method's own error."}, "search": ["the learned potential PET-MAD, with D3's dispersion, relaxed 32 placings of 2 pairs of endings, and has a work of separation of 2.36 J/m² for this one", "Co ends, before relaxing and in one cell of its face, in Co, Co at 2.0 Å", "Sb₂Te ends, before relaxing and in one cell of its face, in Sb, Sb at 1.5 Å", "the potential has no spin, and was given Ni in place of Co", "in the search, ferromagnetic Co kept its bulk's structure throughout"], "other_endings": ["in the same DFT with Sb₂Te ending in Te, Sb at 1.7 Å, which ranks 0.21 J/m² behind: contact potential −0.82 eV and work of separation 1.34 J/m², with a bare work function of 4.26 eV for Sb₂Te and Te–Co nearest across (its joined cell's furthest atom, of Te, moved 0.12 Å)"], "bonding": "shortest distance across 2.63 Å (Sb–Co, the film's atom first); contacts within 1.17 times their covalent radii and 0.7 Å of both atoms' shortest: Sb–Co 19.0 per nm² at 2.63–2.69 Å", "structure": {"cell_A": [[0.0, 4.272, 0.0], [-3.699, -2.136, 0.0], [0.0, 0.0, 40.96]], "symbols": "Co Co Co Co Co Co Co Co Co Co Co Co Co Co Co Co Co Co Te Sb Te Sb Te Sb Sb Sb Sb", "substrate_atoms": 18, "positions_from_the_learned_potential_A": [[-2.47, 1.42, 6.8], [-1.23, 0.71, 8.81], [-2.47, 1.42, 10.81], [-1.23, 0.71, 12.81], [-2.47, 1.42, 14.81], [-1.23, 0.71, 16.81], [-0.0, 1.42, 6.8], [-2.47, -1.42, 8.81], [-0.0, 1.42, 10.81], [-2.47, -1.42, 12.81], [-0.0, 1.42, 14.81], [-2.47, -1.42, 16.81], [-1.23, 3.56, 6.8], [-0.0, 2.85, 8.81], [-1.23, 3.56, 10.81], [-0.0, 2.85, 12.81], [-1.23, 3.56, 14.81], [-0.0, 2.85, 16.81], [-1.24, -0.69, 34.16], [-0.0, 1.44, 32.46], [-2.47, 1.44, 30.48], [-1.24, -0.69, 28.53], [-0.01, 1.44, 26.82], [-2.47, 1.44, 24.2], [-1.25, -0.7, 22.63], [-0.01, 1.45, 20.51], [-2.47, 1.44, 18.89]], "relaxed_positions_A": [[-2.47, 1.42, 6.8], [-1.23, 0.71, 8.81], [-2.47, 1.42, 10.81], [-1.23, 0.71, 12.76], [-2.46, 1.42, 14.82], [-1.22, 0.7, 16.75], [0.0, 1.42, 6.8], [-2.47, -1.42, 8.81], [0.0, 1.42, 10.81], [-2.46, -1.43, 12.76], [0.01, 1.42, 14.82], [-2.45, -1.42, 16.75], [-1.23, 3.56, 6.8], [0.0, 2.85, 8.81], [-1.23, 3.56, 10.81], [0.0, 2.85, 12.76], [-1.22, 3.56, 14.82], [-0.0, 2.84, 16.76], [-1.26, -0.72, 34.3], [-0.02, 1.42, 32.61], [-2.5, 1.42, 30.62], [-1.26, -0.71, 28.68], [-0.03, 1.42, 26.96], [-2.5, 1.42, 24.34], [-1.25, -0.7, 22.77], [-0.02, 1.47, 20.6], [-2.47, 1.48, 18.99]], "largest_force_eV_per_A": 0.053}, "notes_on_the_results": {"warnings": ["Sb₂Te has few states at its Fermi level, which its faces, strain or doping can therefore move, and it's calculated without spin–orbit coupling. On this k-mesh its slab shows a gap of 0.14 eV, within which that level is unsure, and the standard errors allow half of it."]}, "run_times": ["structure search with the learned potential PET-MAD and D3 (27 atoms): 59 s on 16 vCPUs (AMD EPYC).", "r²SCAN+rVV10 relaxation of a slab in our DFT code, 5 runs (9 to 27 atoms): 27 to 314 s each on 16 vCPUs (AMD EPYC, Intel Xeon).", "r²SCAN+rVV10 single point of a slab in our DFT code, 5 runs (9 to 27 atoms): 40 to 488 s each on 16 vCPUs (AMD EPYC, Intel Xeon)."]}